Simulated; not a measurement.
{"formula": "Zr6AuBi", "space_group": "Pm-3", "property": "surface energy and work function", "of": {"face": "(1 0 0)", "terminations": ["half a plane of Zr, with Zr2Au at 1.35 Å beneath it as cut", "half a plane of Zr, with Zr2Bi at 1.44 Å beneath it as cut"]}, "method": {"name": "r²SCAN on a slab", "program": "dft", "known_error": "In our r²SCAN tests, work functions were 0.2 eV too low on average and up to 0.7 (37 faces of 16 crystals), and five elements' mean surface energies within 21% of measurement; compounds' are untested."}, "notes": ["The surface stress is rough: in our test on one face of a metal, it went from 0.8 to 1.9 N/m with the mesh and the thickness.", "The cut leaves half of one plane on each side, and a face that ends in a whole plane can have very different values.", "The cut breaks 28.7 Zr–Zr (2.71 to 3.43 Å), 9.6 Zr–Au (3.11 Å) and 9.6 Zr–Bi (3.15 Å) bonds per nm², for the two new faces together.", "The slab's two sides differ, so its energy and stress are their means, and any pair of numbers is in the order of the terminations.", "The slab is bare and stoichiometric. A learned potential (PET-OMat) chose its cut and starting positions, from which r²SCAN relaxed it, with its middle held. A reconstruction may have been missed, and no other thickness was tried.", "The values leave out spin–orbit coupling."], "structure": {"cell": {"a": 5.597}, "sites": [["Zr", "6f", 0.242, 0, 0.5], ["Au", "1a", 0, 0, 0], ["Bi", "1b", 0.5, 0.5, 0.5]], "relaxed_in": "r²SCAN", "starting_structure": "a calculated one from the Alexandria database", "slab": {"atoms": 48, "thickness_A": 16.8, "surface_cell": {"a": 5.6, "b": 11.19, "gamma": 90.0}}}, "values": {"mean_surface_energy_J_per_m2": 1.68, "work_function_eV": [3.61, 3.33], "mean_tensile_surface_stress_averaged_over_directions_N_per_m": 1.6, "outer_atoms_move_out_from_slab_middle_A": [{"Zr": -0.16}, {"Zr": -0.13}]}, "ground_state": {"method": "r²SCAN", "program": "dft", "energy_above_hull_meV_per_atom": 18, "magnetic_order": "none"}, "notes_on_the_results": {"notes": ["Another cut of this face gives 1.58 J/m², as the mean of its two sides."]}, "run_times": {"this_property": ["The learned potential PET-OMat, first guess at the structure, which DFT may not use (8 atoms): 8 s on 4 vCPUs (AMD EPYC).", "The learned potential PET-OMat, screening and relaxations of candidate slabs, 3 runs (at most 112 atoms): from 36 s (1 face) to 2.9 min (9 faces) on 16 vCPUs, summing to 4.2 min.", "r²SCAN relaxation in a fixed cell, 6 runs (cell with vacuum): from 72 s (48 atoms, 28 k-points, 7 steps) to 3.3 min (48 atoms, 20 k-points, 6 steps) on 16 vCPUs, summing to 13 min.", "r²SCAN single point, 9 runs: from 45 s (16 atoms, 600 k-points) to 3.8 min (48 atoms, 35 k-points, cell with vacuum) on 16 vCPUs (Intel Xeon), summing to 17 min.", "r²SCAN single point, 3 runs (8 atoms): from 70 s (1,200 k-points) to 2.9 min (1,218 k-points) on 4 vCPUs (Intel Xeon), summing to 5.7 min.", "Together these used 9.5 vCPU-hours.", "These runs were for 6 cuts of its faces together."]}}